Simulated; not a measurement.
{"subject": "A step of wet etching: the Si–O bond of Si(OH)₃–OHf(OH)₃, attacked in water by HF with H₃O⁺, with 3 further water molecules", "context": "The cluster is a free molecule that stands for one site of a silicate of Hf, with no lattice to hold it. A metal starts with at most four neighbours here, fewer than it has in many solids, and so may react far more easily than its film. Its levels include its uptake of water, which is taken to be fast, so they aren't like for like with a nonmetal's. It can take up only the case's own few waters, which it shares with any second metal, so it may still have too few. The etchant is met in acidified HF. Clusters and etchants are crossed systematically, so this needn't be a workable etch, and one step's rate isn't a film's etch rate.", "cluster_smiles": "[OH][Hf]([OH])([OH])[O:2][Si:1](O)(O)O", "etchant_smiles": "[FH:3].[OH3+]", "numbered_atoms": "1 is the centre, 2 leaves it, and 3 or an atom like it attacks. Protons on N, O, S and halogens are free to move, so the names are of the starting forms.", "total_charge": 1, "method": {"search": "A learned potential (OrbMol-v2), with a correction for the solvent that we fitted to DFT, searched at random for the complexes, intermediates and saddles, with protons passing directly or by way of the other molecules. It kept only paths on which the named etchant breaks the named bond, though a water may bind the centre too, and which leave the cluster's other bonds whole. So an attack by another of the molecules, on another bond or on a capping group may be faster. It also left out structures with a further bridge to a metal, which can be much lower. Most of that search ran on a quicker network that we taught to copy the potential, which then refined the lowest. A second search tried more of the waters on each metal, and other ways of sharing them and their protons, at the minima and saddles of the likelier paths, and a third did so again at those that then seemed to decide the barrier. DFT converged those that seemed clearly lower, and ωB97M-V chose among them. B3LYP-D4 binds each of a metal's ligands about 10 kJ/mol more weakly than ωB97M-V. That, and its liking for H₃O⁺, were then allowed for in choosing those forms, the paths and the side wells. All structures are closed shells, so no path by way of radicals, or of the solid's own electrons and holes, was searched.", "structures_and_vibrations": "B3LYP-D4 in PySCF, in a C-PCM continuum of water with SMD's radii (but at least 2 Å for metals), then converged the lowest candidates, followed each saddle downhill to both its ends by relaxations in short steps, and gave the vibrations, by differences of its forces. Its basis is def2-SVP on H to F, and def2-TZVP on heavier atoms without the main groups' f functions, with diffuse functions on N, chalcogens and halogens. Every structure, vibration and energy here is from DFT or beyond. ", "energies": "Final energies are single points by PySCF, in the def2-TZVPD basis with density fitting, in SMD's continuum of water at 25 °C, with SMD18's radii for Br and I and at least 2 Å for each metal. Elements past Kr have def2's scalar-relativistic core potentials, and there is no other relativity, no spin–orbit coupling and no counterpoise correction. The second continuum is C-PCM, with 1.2 times the van der Waals radii (1.32 Å for H, and at least 2.4 Å for metals) and no surface tensions. The values in a vacuum are on the same structures. There most ions with two or more negative charges don't bind their last electrons, which only the basis holds in. CCSD(T) is a composite estimate of its basis limit in a vacuum, with ωB97M-V's solvation energy added: Hartree–Fock in quadruple zeta, MP2's correlation extrapolated from triple and quadruple zeta (both by PySCF), and Psi4's DLPNO-CCSD(T) less its local MP2 in triple zeta, with its normal cut-offs, but for a tight one on pairs and looser ones on triples. The bases are jun-cc-pV(n+d)Z for H, B to F and Al to Cl, cc-pwCVnZ for the d block, and aug-cc-pwCVnZ less its highest diffuse shell for the heavier p block, with core potentials from Cu on. The d block's outer cores and the heavier p block's d shells are correlated, and other cores are frozen. On 14 small reactions of ours, the local approximation was 0.014 eV (0.6% of their mean size) from canonical CCSD(T) on average, and at most 0.04 eV (3%), and bound every complex a little too weakly.", "charges_and_bond_orders": "Charges, Wiberg's bond orders (both in intrinsic atomic orbitals) and frontier levels are ωB97M-V's in SMD. Atoms are numbered by their lines in that point's own structure, and angles are in degrees.", "free_energies": "A free energy adds to each method's energy the zero-point and thermal terms of a rigid rotor and harmonic oscillator, with Grimme's free-rotor entropy for soft modes, at 1 mol/L. Each state is the lowest arrangement that was found for it, with no symmetry number or entropy of conformers, so values are for one bond. Changes of conformer and of hydrogen bonds, the moves of protons away from an intermediate's centre or within the reactants' and products' complexes, and a metal's uptake of water are all taken to be fast.", "barriers_and_rates": "The barrier is the largest rise in free energy along the path, from the separate reactants, their complex, or any intermediate that is reached before that rise's top. B3LYP-D4, with estimated thermal terms, judges which minima off the path are so reached. But where such a minimum seemed deep enough to raise the barrier, and its way in lay within about 30 kJ/mol of that top, ωB97M-V at 25 °C settles it for all methods. Every method's barrier is along the path that is lowest by ωB97M-V, which needn't be its own lowest. Rates are Eyring's, with no tunnelling or recrossing. The continuum is that of pure water at 25 °C at every temperature, which is a rough stand-in for a hot or concentrated bath, and its own entropy is counted in the energy. Bringing molecules together costs a gas's entropy here, so a barrier from the separate reactants probably grows too fast with temperature, by roughly 15 kJ/mol in 100 K, and these rates give no reliable activation energy."}, "known_errors": "These calculations missed their check against measurements, in every method. On 31 measured rates of molecules in water, ωB97M-V's barriers are 13 kJ/mol (17%) off on average, which is over a hundredfold in rate. It orders 49 of 53 clearly different pairs of molecules' rates rightly, but its differences are about as far off as the measured ones are large. Against 19 etch rates of Si, Ge and their compounds, each taken as one site's barrier, it's 27 kJ/mol (30%) off, and orders only 16 of 21 clear pairs rightly, so it doesn't predict selectivities. Its 22 activation energies are 30 kJ/mol (51%) too low on average. No molecule tested an oxidation, fluoride's attack on Si, or any bond of Si or Ge but Si–O, and nothing tested HfO₂, ZrO₂, a low-k film or any III–V compound but AlN. For Si–O bonds, ωB97M-V's barriers are 13 kJ/mol (19%) too high on average for four methylsiloxanes with H₃O⁺ and OH⁻, but 30 (30%) too low against six etch rates of silica. In our own tests, three new searches in place of the one, with an earlier and less thorough way of following them up, moved 102 barriers by 4 kJ/mol (6%) on average, 13 of them by over 10, and by at most 26. Converging and vibrating the structures again in a triple-zeta basis on every atom moved 21 smaller cases' barriers by 1.2 kJ/mol (1.4%) on average, and by at most 4. The forces leave out the grid's response. Adding it, on a finer grid, moved 34 structures' free energies by 0.3 kJ/mol on average (0.4% of a typical barrier), and by at most 3.", "separate_reactants": {"about": "The zero of every level is the cluster alone at 1 mol/L, and the etchant together with its waters at 1 mol/L, each in the continuum. That leaves out the coming together of HF and H₃O⁺ from a dilute bath, whose free energy is +21 kJ/mol by ωB97M-V at 1 mol/L, from three waters round each. Its metal has taken up no more water there, so the other levels include any that it then binds.", "cluster": {"centre": "Si2", "centre's_charge": 1.95, "centre's_neighbours": [{"atoms": "Si2–O5", "group": "O(Hf), which leaves", "length_ang": 1.604, "bond_order": 0.79, "charge": -0.96, "hydrogen_bonds_accepted": 0}, {"atoms": "Si2–O1", "group": "OH", "length_ang": 1.641, "bond_order": 0.73, "charge": -0.93, "hydrogen_bonds_accepted": 0, "angle_from_the_leaving_atom": 114}, {"atoms": "Si2–O3", "group": "OH", "length_ang": 1.641, "bond_order": 0.73, "charge": -0.92, "hydrogen_bonds_accepted": 0, "angle_from_the_leaving_atom": 107}, {"atoms": "Si2–O4", "group": "OH", "length_ang": 1.645, "bond_order": 0.73, "charge": -0.92, "hydrogen_bonds_accepted": 0, "angle_from_the_leaving_atom": 112}], "highest_filled_eV": -11.06, "lowest_empty_eV": 0.476, "imaginary_modes_counted_as_real_per_cm": ["8i"]}, "etchant_with_its_waters": {"molecules": "HF + H₃O⁺ + 3 H₂O", "highest_filled_eV": -12.274, "imaginary_modes_counted_as_real_per_cm": ["30i"]}}, "mechanism": "associative: the centre takes a new group, and the bond breaks afterwards", "lowest_path_found": [{"point": "the reactants' complex", "molecules": "HfSiH₁₂O₉²⁺ + F⁻ + 2 H₂O", "free_energy_at_25_C_kJ_per_mol": {"ωB97M-V": -93.0, "PBE0-D3(BJ)": -75.4, "r²SCAN-D4": -86.2, "LC-ωPBE-D3(BJ)": -87.1, "ωB97M-V in C-PCM": -104.8}, "energy_without_thermal_terms_by_ωB97M-V_kJ_per_mol": -183.7, "centre": "Si6", "centre's_charge": 1.93, "centre's_neighbours": [{"atoms": "Si6–O5", "group": "O(Hf), which leaves", "length_ang": 1.62, "bond_order": 0.76, "charge": -0.92, "hydrogen_bonds_accepted": 0}, {"atoms": "Si6–O7", "group": "OH", "length_ang": 1.634, "bond_order": 0.77, "charge": -0.95, "hydrogen_bonds_accepted": 0, "angle_from_the_leaving_atom": 110}, {"atoms": "Si6–O8", "group": "OH", "length_ang": 1.636, "bond_order": 0.75, "charge": -0.91, "hydrogen_bonds_accepted": 0, "angle_from_the_leaving_atom": 113}, {"atoms": "Si6–O9", "group": "OH", "length_ang": 1.653, "bond_order": 0.7, "charge": -0.91, "hydrogen_bonds_accepted": 1, "angle_from_the_leaving_atom": 109}]}, {"point": "saddle 1", "what": "Between the two ends of its descents, Si6–F10 forms and H24 moves from F10 to O11.", "unstable_mode_per_cm": "170i", "that_mode_mostly_changes": ["Si6–F10"], "free_energy_at_25_C_kJ_per_mol": {"ωB97M-V": -55.6, "PBE0-D3(BJ)": -32.0, "r²SCAN-D4": -46.2, "LC-ωPBE-D3(BJ)": -45.3, "ωB97M-V in C-PCM": -66.8}, "energy_without_thermal_terms_by_ωB97M-V_kJ_per_mol": -151.3, "centre": "Si6", "centre's_charge": 1.9, "centre's_neighbours": [{"atoms": "Si6–O5", "group": "O(Hf), which leaves", "length_ang": 1.628, "bond_order": 0.73, "charge": -0.9, "hydrogen_bonds_accepted": 0}, {"atoms": "Si6–O7", "group": "OH", "length_ang": 1.654, "bond_order": 0.74, "charge": -0.92, "hydrogen_bonds_accepted": 0, "angle_from_the_leaving_atom": 120}, {"atoms": "Si6–O8", "group": "OH", "length_ang": 1.702, "bond_order": 0.62, "charge": -0.9, "hydrogen_bonds_accepted": 1, "angle_from_the_leaving_atom": 96}, {"atoms": "Si6–O9", "group": "OH", "length_ang": 1.67, "bond_order": 0.69, "charge": -0.89, "hydrogen_bonds_accepted": 1, "angle_from_the_leaving_atom": 117}, {"atoms": "Si6–F10", "group": "F", "length_ang": 2.129, "bond_order": 0.25, "charge": -0.66, "hydrogen_bonds_accepted": 1, "angle_from_the_leaving_atom": 85}], "other_changing_bonds": [{"atoms": "F10–H24", "length_ang": 1.443, "bond_order": 0.19}, {"atoms": "O11–H24", "length_ang": 1.033, "bond_order": 0.63}], "other_imaginary_modes_counted_as_real_per_cm": ["119i", "34i"]}, {"point": "intermediate 1", "what": "an adduct", "molecules": "HfSiH₁₂O₉F⁺ + 2 H₂O", "free_energy_at_25_C_kJ_per_mol": {"ωB97M-V": -67.7, "PBE0-D3(BJ)": -45.7, "r²SCAN-D4": -59.8, "LC-ωPBE-D3(BJ)": -59.6, "ωB97M-V in C-PCM": -82.4}, "energy_without_thermal_terms_by_ωB97M-V_kJ_per_mol": -160.1, "centre": "Si6", "centre's_charge": 1.9, "centre's_neighbours": [{"atoms": "Si6–O5", "group": "O(Hf), which leaves", "length_ang": 1.654, "bond_order": 0.69, "charge": -0.9, "hydrogen_bonds_accepted": 0}, {"atoms": "Si6–O7", "group": "OH", "length_ang": 1.693, "bond_order": 0.66, "charge": -0.88, "hydrogen_bonds_accepted": 1, "angle_from_the_leaving_atom": 120}, {"atoms": "Si6–O8", "group": "OH", "length_ang": 1.763, "bond_order": 0.54, "charge": -0.88, "hydrogen_bonds_accepted": 1, "angle_from_the_leaving_atom": 91}, {"atoms": "Si6–O9", "group": "OH", "length_ang": 1.673, "bond_order": 0.71, "charge": -0.92, "hydrogen_bonds_accepted": 0, "angle_from_the_leaving_atom": 121}, {"atoms": "Si6–F10", "group": "F", "length_ang": 1.795, "bond_order": 0.43, "charge": -0.63, "hydrogen_bonds_accepted": 1, "angle_from_the_leaving_atom": 89}]}, {"point": "saddle 2", "what": "Between the two ends of its descents, H21 moves from O1 to O14 and H30 moves from O14 to O5.", "unstable_mode_per_cm": "579i", "that_mode_mostly_changes": ["O5–H30", "O14–H30"], "free_energy_at_25_C_kJ_per_mol": {"ωB97M-V": -33.7, "PBE0-D3(BJ)": -13.2, "r²SCAN-D4": -30.2, "LC-ωPBE-D3(BJ)": -26.1, "ωB97M-V in C-PCM": -51.3}, "energy_without_thermal_terms_by_ωB97M-V_kJ_per_mol": -127.6, "centre": "Si6", "centre's_charge": 1.9, "centre's_neighbours": [{"atoms": "Si6–O5", "group": "O(Hf), which leaves", "length_ang": 1.758, "bond_order": 0.54, "charge": -0.9, "hydrogen_bonds_accepted": 1}, {"atoms": "Si6–O7", "group": "OH", "length_ang": 1.67, "bond_order": 0.72, "charge": -0.92, "hydrogen_bonds_accepted": 0, "angle_from_the_leaving_atom": 90}, {"atoms": "Si6–O8", "group": "OH", "length_ang": 1.69, "bond_order": 0.66, "charge": -0.86, "hydrogen_bonds_accepted": 1, "angle_from_the_leaving_atom": 91}, {"atoms": "Si6–O9", "group": "OH", "length_ang": 1.711, "bond_order": 0.62, "charge": -0.85, "hydrogen_bonds_accepted": 2, "angle_from_the_leaving_atom": 89}, {"atoms": "Si6–F10", "group": "F", "length_ang": 1.74, "bond_order": 0.48, "charge": -0.66, "hydrogen_bonds_accepted": 0, "angle_from_the_leaving_atom": 178}], "other_changing_bonds": [{"atoms": "O1–H21", "length_ang": 1.742, "bond_order": 0.1}, {"atoms": "O5–H30", "length_ang": 1.304, "bond_order": 0.33}, {"atoms": "O14–H30", "length_ang": 1.151, "bond_order": 0.48}]}, {"point": "intermediate 2", "what": "an adduct", "molecules": "HfSiH₁₂O₉F⁺ + 2 H₂O", "free_energy_at_25_C_kJ_per_mol": {"ωB97M-V": -77.1, "PBE0-D3(BJ)": -51.5, "r²SCAN-D4": -62.5, "LC-ωPBE-D3(BJ)": -66.1, "ωB97M-V in C-PCM": -98.8}, "energy_without_thermal_terms_by_ωB97M-V_kJ_per_mol": -173.9, "centre": "Si6", "centre's_charge": 1.93, "centre's_neighbours": [{"atoms": "Si6–O5", "group": "OH(Hf), which leaves", "length_ang": 1.842, "bond_order": 0.44, "charge": -0.81, "hydrogen_bonds_accepted": 0}, {"atoms": "Si6–O7", "group": "OH", "length_ang": 1.664, "bond_order": 0.72, "charge": -0.92, "hydrogen_bonds_accepted": 0, "angle_from_the_leaving_atom": 87}, {"atoms": "Si6–O8", "group": "OH", "length_ang": 1.68, "bond_order": 0.67, "charge": -0.88, "hydrogen_bonds_accepted": 1, "angle_from_the_leaving_atom": 88}, {"atoms": "Si6–O9", "group": "OH", "length_ang": 1.681, "bond_order": 0.67, "charge": -0.88, "hydrogen_bonds_accepted": 1, "angle_from_the_leaving_atom": 88}, {"atoms": "Si6–F10", "group": "F", "length_ang": 1.709, "bond_order": 0.51, "charge": -0.65, "hydrogen_bonds_accepted": 0, "angle_from_the_leaving_atom": 180}]}, {"point": "saddle 3", "what": "Between the two ends of its descents, Si6–O5 breaks.", "unstable_mode_per_cm": "105i", "that_mode_mostly_changes": ["O5–Si6"], "free_energy_at_25_C_kJ_per_mol": {"ωB97M-V": -53.3, "PBE0-D3(BJ)": -23.7, "r²SCAN-D4": -38.0, "LC-ωPBE-D3(BJ)": -37.9, "ωB97M-V in C-PCM": -70.2}, "energy_without_thermal_terms_by_ωB97M-V_kJ_per_mol": -153.1, "centre": "Si6", "centre's_charge": 1.96, "centre's_neighbours": [{"atoms": "Si6–O5", "group": "OH(Hf), which leaves", "length_ang": 2.343, "bond_order": 0.2, "charge": -0.82, "hydrogen_bonds_accepted": 0}, {"atoms": "Si6–O7", "group": "OH", "length_ang": 1.639, "bond_order": 0.75, "charge": -0.91, "hydrogen_bonds_accepted": 0, "angle_from_the_leaving_atom": 82}, {"atoms": "Si6–O8", "group": "OH", "length_ang": 1.672, "bond_order": 0.67, "charge": -0.86, "hydrogen_bonds_accepted": 2, "angle_from_the_leaving_atom": 79}, {"atoms": "Si6–O9", "group": "OH", "length_ang": 1.623, "bond_order": 0.79, "charge": -0.93, "hydrogen_bonds_accepted": 0, "angle_from_the_leaving_atom": 85}, {"atoms": "Si6–F10", "group": "F", "length_ang": 1.64, "bond_order": 0.57, "charge": -0.62, "hydrogen_bonds_accepted": 0, "angle_from_the_leaving_atom": 176}]}, {"point": "the products' complex", "molecules": "HfH₉O₆⁺ + SiH₃O₃F + 2 H₂O", "free_energy_at_25_C_kJ_per_mol": {"ωB97M-V": -79.0, "PBE0-D3(BJ)": -58.4, "r²SCAN-D4": -67.4, "LC-ωPBE-D3(BJ)": -66.5, "ωB97M-V in C-PCM": -99.8}, "energy_without_thermal_terms_by_ωB97M-V_kJ_per_mol": -167.5, "centre": "Si6", "centre's_charge": 2.0, "centre's_neighbours": [{"atoms": "Si6–O5", "group": "OH(Hf), which leaves", "length_ang": 3.55, "bond_order": 0, "charge": -0.82, "hydrogen_bonds_accepted": 1}, {"atoms": "Si6–O7", "group": "OH", "length_ang": 1.618, "bond_order": 0.79, "charge": -0.95, "hydrogen_bonds_accepted": 0}, {"atoms": "Si6–O8", "group": "OH", "length_ang": 1.648, "bond_order": 0.71, "charge": -0.89, "hydrogen_bonds_accepted": 1}, {"atoms": "Si6–O9", "group": "OH", "length_ang": 1.612, "bond_order": 0.8, "charge": -0.95, "hydrogen_bonds_accepted": 0}, {"atoms": "Si6–F10", "group": "F", "length_ang": 1.604, "bond_order": 0.63, "charge": -0.58, "hydrogen_bonds_accepted": 0}], "imaginary_modes_counted_as_real_per_cm": ["16i"]}], "barrier": {"at_25_C_kJ_per_mol": {"ωB97M-V": 59.3, "PBE0-D3(BJ)": 62.2, "r²SCAN-D4": 56.0, "LC-ωPBE-D3(BJ)": 61.0, "ωB97M-V in C-PCM": 53.5}, "range_over_the_methods_kJ_per_mol": 8.7, "that_range_as_percent_of_ωB97M-V's_barrier": 15, "by_ωB97M-V_it_runs": "from the reactants' complex to saddle 2", "its_parts_by_ωB97M-V_kJ_per_mol": {"energy_in_a_vacuum": -0.6, "the_continuum": 56.7, "zero_point_energy": -2.1, "thermal_enthalpy": -3.9, "minus_T_times_entropy": 9.2}, "the_same_rise_by_the_structures'_B3LYP-D4_kJ_per_mol": 76.9}, "rates": [{"celsius": 25, "barrier_by_ωB97M-V_kJ_per_mol": 59.3, "log10_of_the_rate_per_second_with_1_mol_per_L_of_etchant_with_its_parts_together": {"ωB97M-V": 2.4, "PBE0-D3(BJ)": 1.9, "r²SCAN-D4": 3.0, "LC-ωPBE-D3(BJ)": 2.1, "ωB97M-V in C-PCM": 3.4}}, {"celsius": 80, "barrier_by_ωB97M-V_kJ_per_mol": 60.8, "log10_of_the_rate_per_second_with_1_mol_per_L_of_etchant_with_its_parts_together": {"ωB97M-V": 3.9, "PBE0-D3(BJ)": 3.5, "r²SCAN-D4": 4.4, "LC-ωPBE-D3(BJ)": 3.6, "ωB97M-V in C-PCM": 4.7}}], "another_path": {"mechanism": "associative: the centre takes a new group, and the bond breaks afterwards", "points": ["the reactants' complex", {"point": "saddle 4", "what": "Between the two ends of its descents, Si6–F10 forms.", "unstable_mode_per_cm": "195i", "that_mode_mostly_changes": ["Si6–F10"], "free_energy_at_25_C_kJ_per_mol": {"ωB97M-V": -25.5, "PBE0-D3(BJ)": -0.3, "r²SCAN-D4": -14.3, "LC-ωPBE-D3(BJ)": -15.7, "ωB97M-V in C-PCM": -39.6}, "energy_without_thermal_terms_by_ωB97M-V_kJ_per_mol": -121.2, "centre": "Si6", "centre's_charge": 1.92, "centre's_neighbours": [{"atoms": "Si6–O5", "group": "OH(Hf), which leaves", "length_ang": 1.679, "bond_order": 0.62, "charge": -0.84, "hydrogen_bonds_accepted": 0}, {"atoms": "Si6–O7", "group": "OH", "length_ang": 1.64, "bond_order": 0.77, "charge": -0.91, "hydrogen_bonds_accepted": 0, "angle_from_the_leaving_atom": 118}, {"atoms": "Si6–O8", "group": "OH", "length_ang": 1.675, "bond_order": 0.66, "charge": -0.89, "hydrogen_bonds_accepted": 1, "angle_from_the_leaving_atom": 96}, {"atoms": "Si6–O9", "group": "OH", "length_ang": 1.645, "bond_order": 0.74, "charge": -0.9, "hydrogen_bonds_accepted": 1, "angle_from_the_leaving_atom": 113}, {"atoms": "Si6–F10", "group": "F", "length_ang": 2.222, "bond_order": 0.21, "charge": -0.67, "hydrogen_bonds_accepted": 1, "angle_from_the_leaving_atom": 82}]}, "intermediate 2", "saddle 3", "the products' complex"], "barrier_at_25_C_kJ_per_mol": {"ωB97M-V": 67.5, "PBE0-D3(BJ)": 75.1, "r²SCAN-D4": 72.0, "LC-ωPBE-D3(BJ)": 71.4, "ωB97M-V in C-PCM": 65.2}}, "net_reaction": {"about": "That bond's reaction with the neutral reagent, between separate molecules in the continuum with no explicit water, each at 1 mol/L but for water, which is pure. Against eight measured equilibria, ωB97M-V's net reactions are 28 kJ/mol (109%) too favourable for the four in which HF replaces a borate's OH, and 6 (47%) off on average for the rest. Against the NBS tables (Wagman et al., J. Phys. Chem. Ref. Data 11, Suppl. 2, 1982), ωB97M-V in SMD hydrates a lone HF 14 kJ/mol (43%) too weakly, and a water 4 kJ/mol (16%) too strongly, which by itself makes the side with HF too high.", "smiles": "F + O[Si](O)(O)[O][Hf]([OH])([OH])[OH] >> O[Si](O)(O)F + [OH][Hf]([OH])([OH])[OH]", "free_energy_at_25_C_kJ_per_mol": {"ωB97M-V": -19.0, "PBE0-D3(BJ)": -17.5, "r²SCAN-D4": -23.0, "LC-ωPBE-D3(BJ)": -16.0, "CCSD(T)": -17.5, "ωB97M-V in C-PCM": -16.3}, "energy_without_thermal_terms_by_ωB97M-V_kJ_per_mol": -6.5}, "other_saddles_or_held_points": {"about": "These are the structures' own B3LYP-D4 energies, with no thermal terms, above the reactants' complex. None is on the paths above.", "list": [{"between": ["intermediate 1", "a side reaction's product"], "is_a_saddle": true, "energy_kJ_per_mol": 46.1, "changing_bonds_ang": ["Si–O 1.86", "O–H 1.24", "O–H 1.19"]}, {"between": ["intermediate 1", "an adduct"], "is_a_saddle": true, "energy_kJ_per_mol": 46.6, "changing_bonds_ang": ["O–H 1.21", "O–H 1.20"]}, {"between": ["intermediate 2", "an adduct"], "is_a_saddle": true, "energy_kJ_per_mol": 58.6, "changing_bonds_ang": ["O–H 1.23", "O–H 1.18"]}, {"between": ["an adduct", "an adduct"], "is_a_saddle": true, "energy_kJ_per_mol": 72.3, "changing_bonds_ang": ["O–H 1.30", "O–H 1.14"]}]}, "starts_in_the_search": 10412, "doubts": ["Some of these results are doubtful; see the notes after them."], "series": ["Si(OH)₃ bound to a metal through O, in which what changes is the group that leaves", "Si(OH)₃–OHf(OH)₃ with each etchant"], "structures_ang": {"the separate cluster": ["O -0.300 -2.809 -0.740", "Si 0.590 -1.443 -0.924", "O 2.112 -1.805 -0.427", "O 0.526 -1.087 -2.529", "O 0.088 -0.215 -0.023", "Hf -0.553 1.296 1.098", "O 0.951 2.336 1.858", "O -1.568 0.622 2.669", "O -1.733 2.408 -0.042", "H -1.202 -2.825 -1.094", "H 2.586 -2.518 -0.880", "H 0.866 -0.228 -2.821", "H 1.786 2.543 1.414", "H -2.503 0.371 2.677", "H -1.649 3.352 -0.239"], "the reactants' complex": ["O -0.027 0.620 2.516", "Hf 1.057 -0.511 0.985", "O 0.946 -2.404 2.207", "O 2.793 -0.225 1.801", "O 0.959 0.981 -0.318", "Si 0.268 1.868 -1.484", "O 0.687 1.285 -2.952", "O 0.648 3.456 -1.389", "O -1.372 1.872 -1.271", "F 0.449 -1.312 -2.829", "O 1.518 -1.806 -0.691", "O -1.044 -1.194 0.654", "O -1.874 -0.814 -1.795", "O -1.895 2.089 1.481", "H 0.488 1.145 3.150", "H 0.291 -3.106 2.067", "H 3.505 -0.294 2.446", "H 0.665 0.291 -3.017", "H 1.581 3.713 -1.397", "H -1.786 1.007 -1.495", "H -0.785 1.206 2.163", "H 1.078 -1.627 -1.626", "H 1.729 -2.808 2.617", "H 1.592 -2.765 -0.560", "H -1.441 -1.093 -0.268", "H -1.741 -0.990 1.297", "H -2.630 -1.297 -2.159", "H -1.065 -1.098 -2.308", "H -1.800 2.029 0.501", "H -2.794 1.782 1.674"], "saddle 1": ["O -0.426 0.473 2.341", "Hf 0.776 -0.845 1.053", "O 0.540 -2.741 2.254", "O 2.431 -0.598 2.075", "O 0.824 0.599 -0.266", "Si 0.637 1.304 -1.722", "O 1.936 1.998 -2.474", "O -0.091 2.731 -1.148", "O -0.645 0.783 -2.657", "F 1.519 -0.478 -2.481", "O 1.626 -2.042 -0.580", "O -1.180 -1.604 0.341", "O -2.670 0.153 -0.825", "O -1.764 2.185 0.892", "H -0.982 1.168 1.856", "H -0.071 -3.471 2.062", "H 2.931 -0.929 2.830", "H 2.502 1.344 -2.912", "H -0.392 3.363 -1.816", "H -0.436 -0.030 -3.142", "H -0.958 0.113 3.069", "H 2.480 -2.490 -0.472", "H 1.276 -3.107 2.771", "H 1.656 -1.459 -1.432", "H -1.716 -2.259 0.815", "H -1.816 -0.944 -0.113", "H -2.078 0.398 -1.574", "H -2.586 0.908 -0.203", "H -1.155 2.506 0.170", "H -2.167 2.971 1.289"], "intermediate 1": ["O -0.146 0.452 2.633", "Hf 0.799 -0.751 1.063", "O 0.666 -2.749 2.127", "O 2.608 -0.657 1.845", "O 0.845 0.742 -0.192", "Si 0.473 1.400 -1.662", "O -1.093 1.245 -2.289", "O 0.970 -0.082 -2.476", "O 1.598 2.313 -2.497", "F -0.080 2.890 -0.827", "O 1.149 -1.920 -0.757", "O -1.321 -1.340 0.752", "O -2.342 -1.045 -1.601", "O -1.217 2.555 1.592", "H 0.389 0.679 3.411", "H -0.032 -3.402 1.953", "H 3.068 -1.132 2.549", "H -1.677 1.982 -2.055", "H 0.719 -0.176 -3.405", "H 1.569 3.255 -2.275", "H -0.572 1.315 2.287", "H 1.055 -1.300 -1.580", "H 1.452 -3.236 2.426", "H 0.711 -2.767 -0.932", "H -1.740 -1.249 -0.173", "H -1.999 -1.133 1.413", "H -1.899 -0.223 -1.939", "H -2.074 -1.753 -2.207", "H -0.776 2.711 0.722", "H -1.102 3.376 2.095"], "saddle 2": ["O -0.178 -2.628 -0.117", "Hf 0.658 -1.039 -1.066", "O 0.125 -1.731 -3.138", "O 2.470 -1.724 -1.250", "O 0.653 0.134 0.620", "Si 0.361 1.797 1.110", "O 0.885 1.447 2.657", "O 1.413 2.364 -0.085", "O -1.292 1.601 0.713", "F 0.023 3.442 1.566", "O 1.308 0.844 -2.172", "O -1.371 -0.080 -1.322", "O -2.485 -0.249 2.481", "O -0.170 -1.472 2.267", "H 0.147 -3.533 -0.223", "H -0.794 -1.734 -3.457", "H 3.386 -1.831 -1.525", "H 0.823 2.196 3.267", "H 1.459 3.329 -0.149", "H -1.813 2.417 0.773", "H -0.281 -2.171 1.561", "H 1.447 1.559 -1.478", "H 0.551 -2.530 -3.492", "H 2.130 0.775 -2.681", "H -1.670 0.279 -2.172", "H -1.512 0.624 -0.624", "H -3.230 -0.723 2.080", "H -2.217 0.426 1.817", "H -1.100 -1.131 2.456", "H 0.273 -0.659 1.582"], "intermediate 2": ["O -1.281 -1.269 2.308", "Hf -0.845 0.672 1.361", "O 1.115 -0.286 0.813", "O -0.010 1.432 2.985", "O -0.162 2.025 -0.171", "Si 0.766 2.023 -1.762", "O 0.424 3.649 -1.853", "O -0.318 0.871 -2.329", "O 2.100 1.458 -0.910", "F 1.626 2.031 -3.238", "O -2.602 1.543 1.597", "O -1.602 -0.451 -0.450", "O -1.214 -3.029 0.371", "O 1.474 -2.883 0.049", "H -1.295 -2.073 1.704", "H 1.660 0.276 0.198", "H 0.861 1.306 3.382", "H 0.773 4.091 -2.641", "H -1.172 -0.099 -1.279", "H 2.871 1.255 -1.461", "H -0.803 -1.508 3.119", "H -0.121 0.529 -3.213", "H 1.227 -1.228 0.531", "H -3.400 1.631 1.059", "H -0.536 2.911 -0.025", "H -1.518 -1.431 -0.429", "H -0.254 -3.193 0.214", "H -1.673 -3.879 0.289", "H 1.834 -2.987 -0.847", "H 2.074 -3.385 0.625"], "saddle 3": ["O 1.757 -1.445 -2.032", "Hf 0.497 0.301 -1.363", "O -1.132 -1.284 -1.365", "O 1.983 1.576 -0.863", "O -0.812 1.434 -0.238", "Si -0.520 2.261 1.935", "O -1.789 3.203 1.499", "O -0.827 0.651 2.260", "O 0.981 2.628 1.437", "F -0.406 2.798 3.481", "O 0.897 -0.707 0.616", "O 0.099 0.826 -3.189", "O -2.551 -1.094 0.850", "O 1.660 -3.235 -0.019", "H 1.851 -2.207 -1.400", "H -1.709 -1.283 -0.540", "H 2.320 2.263 -1.456", "H -2.030 3.187 0.562", "H -0.852 0.428 3.206", "H 1.347 2.301 0.575", "H 2.632 -1.270 -2.416", "H 1.083 -1.674 0.639", "H -1.726 -1.313 -2.132", "H 0.289 -0.455 1.348", "H -0.129 0.955 -4.113", "H -1.737 1.151 -0.305", "H -2.012 -0.490 1.406", "H -2.644 -1.908 1.369", "H 2.456 -3.638 0.364", "H 1.023 -3.961 -0.117"], "the products' complex": ["O 1.847 -0.783 -1.639", "Hf 0.060 0.509 -1.011", "O -1.047 -1.436 -1.364", "O 1.403 1.904 -0.385", "O -1.574 1.369 -0.160", "Si -0.083 2.669 2.787", "O -1.576 2.619 2.167", "O 0.434 1.175 3.251", "O 1.053 3.284 1.821", "F -0.177 3.614 4.079", "O 0.431 -0.506 0.991", "O -0.209 0.977 -2.877", "O -1.297 -2.593 1.097", "O 0.660 -2.803 -3.006", "H 1.593 -1.577 -2.176", "H -0.590 -2.042 -1.998", "H 2.305 1.975 -0.729", "H -1.653 2.140 1.284", "H -0.112 0.661 3.867", "H 1.232 2.795 0.956", "H 2.434 -1.100 -0.934", "H -0.150 -1.275 1.212", "H -1.252 -1.970 -0.558", "H 0.516 0.039 1.807", "H -0.336 1.069 -3.825", "H -2.272 1.751 -0.713", "H -2.125 -2.511 1.596", "H -0.979 -3.495 1.267", "H 0.583 -2.728 -3.971", "H 0.880 -3.732 -2.834"], "saddle 4": ["O 1.329 1.167 -3.292", "Hf 0.566 0.510 -1.646", "O -1.302 1.613 -1.779", "O 1.387 2.274 -0.451", "O -0.428 0.072 0.363", "Si -1.678 -0.908 0.906", "O -2.667 -0.305 2.067", "O -0.724 -1.928 1.831", "O -2.232 -1.956 -0.236", "F -2.893 0.489 -0.324", "O -0.158 -1.231 -2.238", "O 2.300 -0.449 -0.727", "O 1.143 1.317 2.079", "O 1.835 -2.329 0.975", "H 1.678 1.545 -4.105", "H -2.056 1.188 -1.189", "H 1.015 3.154 -0.623", "H -3.313 0.328 1.717", "H 0.129 0.458 1.101", "H -2.893 -1.556 -0.824", "H 1.882 0.815 2.460", "H -1.161 -2.607 2.365", "H -1.667 1.827 -2.652", "H -0.770 -1.805 -1.749", "H 3.052 0.087 -0.428", "H 2.142 -1.184 -0.032", "H 0.736 1.794 2.820", "H 2.429 -2.307 1.740", "H 1.399 2.147 0.530", "H 0.922 -2.217 1.343"]}, "notes_on_the_results": {"doubts": ["For saddle 1: a further imaginary mode of 119i cm⁻¹ remained, though it was pushed along that mode and relaxed again."]}, "run_times": ["search by a learned potential (OrbMol-v2) plus a model of solvation (30 atoms): 1,050 s on 32 vCPUs (Intel Xeon).", "convergence of saddles, with the descents to their ends, by B3LYP-D4 in C-PCM water, in PySCF, 8 runs (30 atoms): 578 to 1,332 s each on 16 vCPUs (AMD EPYC, Intel Xeon).", "relaxation of the lowest candidates by B3LYP-D4 in C-PCM water, in PySCF, 4 runs (30 atoms): 673 to 894 s each on 16 vCPUs (AMD EPYC, Intel Xeon).", "search by a learned potential (OrbMol-v2) plus a model of solvation, 5 runs (15 to 30 atoms): 168 to 2,119 s each on 16 vCPUs (AMD EPYC, Intel Xeon).", "vibrations by B3LYP-D4 in C-PCM water, in PySCF, 8 runs (30 atoms): 836 to 1,460 s each on 32 vCPUs (AMD EPYC, Intel Xeon).", "def2-TZVPD single points in PySCF, in four functionals in SMD water, and in ωB97M-V also in C-PCM and a vacuum, 10 runs (30 atoms): 706 to 1,430 s each on 8 vCPUs (AMD EPYC, Intel Xeon).", "relaxation of the lowest candidates by B3LYP-D4 in C-PCM water, in PySCF (15 atoms): 341 s on 8 vCPUs (AMD EPYC).", "vibrations by B3LYP-D4 in C-PCM water, in PySCF (15 atoms): 235 s on 16 vCPUs (AMD EPYC).", "relaxation of the lowest candidates by B3LYP-D4 in C-PCM water, in PySCF, 8 runs (2 to 15 atoms): 12 to 189 s each on 4 vCPUs (AMD EPYC, Intel Xeon).", "vibrations by B3LYP-D4 in C-PCM water, in PySCF, 4 runs (2 to 15 atoms): 7 to 311 s each on 4 vCPUs (AMD EPYC).", "search by a learned potential (OrbMol-v2) plus a model of solvation, 3 runs (2 to 9 atoms): 11 to 290 s each on 4 vCPUs (AMD EPYC).", "def2-TZVPD single points in PySCF, in four functionals in SMD water, and in ωB97M-V also in C-PCM and a vacuum, 5 runs (2 to 15 atoms): 11 to 438 s each on 4 vCPUs (AMD EPYC)."]}